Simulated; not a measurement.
{"formula": "PrPt", "space_group": "Pnma", "property": "relaxed structure and ground state", "method": {"name": "r²SCAN", "program": "our DFT code", "spin_orbit_shift_from": {"band gap": "r²SCAN+SOC in VASP", "formation energy": "r²SCAN+SOC in VASP"}, "in_general": "The crystal is relaxed with density functional theory in our DFT code, a plane-wave PAW code, using r²SCAN, a meta-GGA functional, with spin. DFT starts from a learned potential's guess (PET-MAD or PET-OMat) where that lies near the starting structure, and from the starting structure too where the guess goes far. A few collinear magnetic orders are tried wherever a moment survives, and the relaxation keeps the starting symmetry unless such an order lowers it. All this is at 0 K, for perfectly ordered crystals, without zero-point energy, spin–orbit coupling, a Hubbard U or long-range dispersion forces.", "caveats": ["Holding 4f in the core leaves false steps in formation energy. Beyond La's own error against measurement, our sesquioxides in plain r²SCAN are bound too weakly by 0.4 eV for each Pr, 0.25 for Nd and 0.1 for Sm, and too strongly by up to 0.1 for Tb to Er and 0.2 for Tm.", "The steps are smaller in alloys. The energy above competing phases mostly cancels these steps. A frozen 4f shell overstates the lanthanides' contraction. In our r²SCAN tests against measured cells, insulators' volumes were typically 2% too large with Pr or Nd and 1 to 2% too small with Dy to Tm, against 0.5% too large with Y, La or Lu.", "Our PAW files hold the 4f electrons of Pr in the core, as those of a trivalent ion, so its 4f moments and levels are left out unless a method treats that shell by name."]}, "notes": ["Pr is calculated as trivalent, with its 4f electrons held in the core, so their moment and levels are left out. Its PAW file is pslibrary's, regenerated by Quantum ESPRESSO 7.5's atomic code with an added f projector that was set by agreement with VASP.", "Holding 4f in the core leaves false steps in formation energy. Beyond La's own error against measurement, our sesquioxides in plain r²SCAN are bound too weakly by 0.4 eV for each Pr, 0.25 for Nd and 0.1 for Sm, and too strongly by up to 0.1 for Tb to Er and 0.2 for Tm. Gd's and Lu's, with 4f in the valence, are 0.15 and 0.2 too weak on that scale. The steps are smaller in alloys. The energy above competing phases mostly cancels these steps. A frozen 4f shell overstates the lanthanides' contraction. In our r²SCAN tests against measured cells, insulators' volumes were typically 2% too large with Pr or Nd and 1 to 2% too small with Dy to Tm, against 0.5% too large with Y, La or Lu."], "values": {"volume_Å3_per_atom": 24.63, "density_g_per_cm3": 11.33, "formation_energy_eV_per_atom": -1.211, "band_gap_eV": 0.0, "formation_energy_with_spin_orbit_eV_per_atom": -1.192, "band_gap_with_spin_orbit_eV": 0.0, "magnetic_order_without_4f_moments": "none"}, "structure": {"cell": {"a": 7.441, "b": 4.602, "c": 5.754}, "sites": [["Pr", "4c", 0.1828, 0.25, 0.1389], ["Pt", "4c", 0.0444, 0.25, 0.652]], "relaxed_in": "r²SCAN", "starting_structure": "a calculated one from the Materials Project", "before_relaxation": {"space_group": "Pnma", "cell": {"a": 7.418, "b": 4.619, "c": 5.744}, "sites": [["Pr", "4c", 0.1831, 0.25, 0.1381], ["Pt", "4c", 0.0444, 0.25, 0.6525]]}}, "notes_on_the_results": {"notes": ["Relaxed PrPt: space group Pnma, 8 atoms in the primitive cell, 24.63 Å³ per atom, 11.33 g/cm³", "Neighbours: Pr has 7 Pt at 2.98 to 3.17 Å and 8 Pr (4 at 3.82, 2 at 3.91 and 2 at 3.93 Å). Pt has 2 Pt at 2.96 Å and 7 Pr at 2.98 to 3.17 Å.", "Formation energy: −1.211 eV per atom, from double hcp Pr (space group P6_3/mmc) and fcc Pt (space group Fm-3m).", "Magnetism: no moments. No lower state came from starting with parallel spins. Pr's 4f moment is left out, since its 4f electrons are held in the core.", "Band gap (r²SCAN): none, so it is a metal. The density of states at the Fermi level, averaged over about 0.1 eV, is 0.54 per eV per atom.", "In VASP's r²SCAN it is a metal with spin–orbit coupling and without it. The coupling hardly changes the density of states at the Fermi level, though the value in our DFT code's r²SCAN then rounds to 0.53.", "In VASP's r²SCAN the coupling raises the formation energy by 0.019 eV per atom, which would take the value in our DFT code's r²SCAN to −1.192."]}, "run_times": {"this_calculation": ["Our DFT code, r²SCAN single point, 5 runs (8 atoms): from 14 s (160 k-points, light settings) to 28 s (480 k-points) on 4 vCPUs (AMD EPYC), summing to 99 s.", "Our DFT code, r²SCAN relaxation, 2 runs (8 atoms, 5 steps): 8 s (200 k-points) and 14 s (480 k-points) on 16 vCPUs (AMD EPYC).", "Our DFT code, r²SCAN single point with band energies (8 atoms, 240 k-points, bands at 180 k-points): 15 s on 16 vCPUs (AMD EPYC)."]}}